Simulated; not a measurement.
{"formula": "MoFeB2", "space_group": "Amm2", "property": "electric field gradients and quadrupole couplings", "method": {"name": "r²SCAN", "program": "dft", "known_error": "In our tests on 74 crystals, none a known magnet or with a U, 83 quadrupole couplings lay typically 10% from the measured ones, but small ones can be far off, and in four salts with nearly degenerate d orbitals Fe's Mössbauer splittings were mostly 1.6 to 3 times too large."}, "notes": ["The gradients are for atoms at rest. Vzz is the tensor's principal value of largest size. A coupling is the size of eQVzz/h, for the isotope's tabulated quadrupole moment Q (Stone, IAEA, INDC(NDS)-0833, 2021). A site's number counts its element's sites in the structure's order.", "The gradients are those of the magnetic state, whose order, uneven filling of the orbitals or slight distortion can give a site a gradient or an asymmetry that the structure's symmetry forbids. Where it makes a site's atoms differ, the largest is given. An NQR line leaves out the hyperfine field of that order, which would split it.", "The remaining notes are on the crystal's structure and ground state.", "r²SCAN puts the magnetic metals Cr, Fe and Co too low in energy beside many of their compounds, so one that has been made can seem unstable, most of all where that element is among its competing phases.", "r²SCAN can give a metal moments that are too large, or that the real one lacks, and can choose the wrong order."], "caution": "Some of these results are doubtful; see the notes after them.", "structure": {"cell": {"a": 3.028, "b": 3.093, "c": 8.01}, "sites": [["Mo", "2a", 0, 0, 0], ["Fe", "2b", 0.5, 0, 0.2861], ["B", "2a", 0, 0, 0.7139], ["B", "2b", 0.5, 0, 0.5868]], "relaxed_in": "r²SCAN", "starting_structure": "a calculated one from the Alexandria database"}, "values": {"sites": {"Mo": {"Vzz_1e21_V_per_m2": -3.4, "asymmetry": 0.2, "isotope": "95Mo", "quadrupole_coupling_size_MHz": 1.81, "highest_NQR_line_MHz": 0.539}, "Fe": {"Vzz_1e21_V_per_m2": -1.47, "asymmetry": 0.24}, "B1": {"Vzz_1e21_V_per_m2": -0.44, "asymmetry": 0.61, "Vzz_axis": "along c", "isotope": "11B", "quadrupole_coupling_size_MHz": 0.428, "highest_NQR_line_MHz": 0.227}, "B2": {"Vzz_1e21_V_per_m2": 0.55, "asymmetry": 0.08, "Vzz_axis": "along c", "isotope": "11B", "quadrupole_coupling_size_MHz": 0.542, "highest_NQR_line_MHz": 0.271}}}, "ground_state": {"method": "r²SCAN", "program": "dft", "energy_above_hull_meV_per_atom": 50, "magnetic_order": "ferromagnetic"}, "notes_on_the_results": {"notes": ["By Löwdin's projections, B1's p orbital along the axis of Vzz holds 0.95 electrons, and the two across it 0.88 each on average; B2's p orbital along the axis of Vzz holds 0.89 electrons, and the two across it 0.90 each on average. These counts move charge from anions to cations, so they compare only between sites with like neighbours, and to about 0.03 electron. In our tests an imbalance of under 0.2 electron followed the gradient poorly.", "At Mo and Fe, a coarser mesh of k-points may change the gradient by up to a quarter, or by 0.04 × 10²¹ V/m² where it is small."]}, "run_times": {"this_property": ["r²SCAN single point with electric field gradients, 2 runs (4 atoms, spin-polarised): 60 s (10,200 k-points) and 2.2 min (26,000 k-points) on 16 vCPUs (AMD EPYC).", "r²SCAN single point (4 atoms, 5,400 k-points, spin-polarised): 42 s on 16 vCPUs (AMD EPYC).", "Together these used 63 vCPU-minutes."]}}